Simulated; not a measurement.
{"formula": "NaLi6IrO6", "space_group": "C2/m", "property": "band gap", "method": {"name": "HSE06, without phonons or spin–orbit coupling", "program": "dft", "known_error": "In our one test on a magnet of a 4d or 5d metal HSE06's gap was about 2 eV wider than the measured one, and in 44 magnetic insulators of 3d metals it missed by 0.7 eV on average."}, "notes": ["Whether the gap is direct is judged in the zone of the magnetic cell, which is twice as large as the crystal's primitive cell and folds its bands.", "Spin–orbit coupling, which is left out, may change this gap.", "The remaining notes are on the crystal's structure and ground state.", "The magnetic orders were compared without spin–orbit coupling, which is strong on Ir, and can change which is lowest.", "r²SCAN can choose the wrong magnetic order, or give one to a crystal that really has none."], "caution": "Some of these results are doubtful; see the notes after them.", "structure": {"cell": {"a": 5.828, "b": 8.748, "c": 5.15, "beta": 100.94}, "sites": [["Na", "2a", 0, 0, 0], ["Li", "4h", 0, 0.1672, 0.5], ["Li", "8j", 0.1639, 0.3299, 0.1436], ["Ir", "2d", 0, 0.5, 0.5], ["O", "4i", 0.2215, 0, 0.6544], ["O", "8j", 0.136, 0.3347, 0.7601]], "relaxed_in": "r²SCAN", "starting_structure": "a calculated one, made by putting other elements into a structure from the Materials Project or the Crystallography Open Database and relaxing it with the learned potential PET-OMat"}, "values": {"band_gap_eV": 1.73, "gap_type": "indirect, but nearly direct", "least_direct_gap_eV": 1.74, "band_gap_with_spin_orbit_eV": null}, "ground_state": {"method": "r²SCAN", "program": "dft", "energy_above_hull_meV_per_atom": 34, "band_gap_eV": 0.42, "band_gap_with_spin_orbit_eV": 0.41, "magnetic_order": "antiferromagnetic"}, "notes_on_the_results": {"notes": ["HSE06 can hold up moments and open a false gap in a compound of a 4d or 5d metal that is really a metal, as many ruthenates and molybdates are.", "HSE06 with spin–orbit coupling isn't set up here for magnets. The change that the coupling makes in r²SCAN would leave a gap of 1.72 eV, but what it does to this partly filled shell there needn't hold in HSE06.", "The remaining notes are on the crystal's structure and ground state.", "The crystal's relaxation began in space group R-3m with 14 atoms in the primitive cell, and didn't keep that symmetry.", "By the formula's charges, its Ir has four 5d electrons, and in an octahedron spin–orbit coupling usually leaves such an ion with no moment (J = 0). So the real crystal may well have no moments on Ir, and no order of them. In our tests K₂OsBr₆ and Ba₂YIrO₆ kept their moments even with the coupling, though both are really non-magnetic (Warzanowski et al., doi:10.1103/PhysRevB.108.125120, 2023; and Hammerath et al., arXiv:1707.06027, 2017)."]}, "run_times": {"this_property": ["HSE06 single point with band energies (28 atoms, 32 k-points, bands at 8 k-points, spin-polarised): 3.4 min on 16 vCPUs (Intel Xeon)."]}}